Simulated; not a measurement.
{"formula": "LaMgAu2Zn", "space_group": "I-4m2", "property": "Mössbauer parameters", "of": {"nucleus": "197Au"}, "method": {"name": "r²SCAN", "program": "dft", "known_error": "Those of linear gold(I) were 11 to 38% too small, and those of square-planar gold(III) up to 1.9 mm/s off, most of all where the measured one is near zero."}, "notes": ["Spin–orbit coupling is left out, which can move the gradients at and beside Au. In our tests it moved some heavy elements' by next to nothing, and Bi's in Bi₂Se₃ by over half.", "The line was fitted to shifts from −1.47 to +2.45 mm/s, so one outside that range may be further off."], "values": {"sites": {"Au": {"isomer_shift_mm_per_s": null, "quadrupole_splitting_mm_per_s": -1.83, "Vzz_1e21_V_per_m2": -16.6, "asymmetry": 0.48, "Vzz_axis": "along c (towards a neighbouring Au)"}}}, "structure": {"cell": {"a": 4.147, "c": 12.654}, "sites": [["La", "2a", 0, 0, 0], ["Mg", "2c", 0, 0.5, 0.25], ["Au", "4e", 0, 0, 0.3875], ["Zn", "2d", 0, 0.5, 0.75]], "relaxed_in": "r²SCAN", "starting_structure": "a calculated one from the Open Quantum Materials Database"}, "ground_state": {"method": "r²SCAN", "program": "dft", "energy_above_hull_meV_per_atom": 5, "magnetic_order": "none"}, "notes_on_the_results": {"notes": ["The parameters are for atoms at rest. Velocities are for the γ ray of 77.3 keV. The splitting has the sign of eQVzz, for the ground level's tabulated quadrupole moment Q of +547 mb (Stone, IAEA, INDC(NDS)-0833, 2021).", "At Au the isomer shift comes out as +5.78 mm/s.", "By Löwdin's projections in the DFT code, Au's d orbitals hold 9.70 electrons, and dxy + dx²−y² − (dxz + dyz)/2 − dz² is −0.01, with z along the axis of Vzz. These counts move charge from anions to cations, so they compare only between sites with like neighbours, and to about 0.03 electron. A positive imbalance makes Vzz more positive, but uneven p orbitals, which aren't counted, often outweigh it.", "The isomer shift is against a source in Pt, from the density at the nucleus by a straight line that is fitted to the measured shifts of 12 sites. It misses those by nearly a fifth of their range, so the shift isn't given as a value."]}, "run_times": {"this_property": ["r²SCAN single point with electric field gradients (5 atoms, 4,000 k-points): 1.7 min on 4 vCPUs (Intel Xeon).", "r²SCAN single point with electric field gradients on a coarser k-mesh as a check (5 atoms, 1,728 k-points): 23 s on 4 vCPUs (Intel Xeon).", "r²SCAN single point (5 atoms, 800 k-points): 21 s on 4 vCPUs (AMD EPYC).", "Together these used 9.7 vCPU-minutes."]}}